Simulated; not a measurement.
{"formula": "Ni3(PO4)2", "space_group": "P2_1/c", "property": "a calculation that gave no result", "of": {"calculation": "a search for hops corrected in HSE06", "settings": {"ion": "Ni", "by": "vacancy", "directions": 1}}, "method": {"name": "a search for hops corrected in HSE06, for the crystal as relaxed in r²SCAN+U (U = 2.4 eV on Ni)", "program": "dft"}, "notes": ["The remaining notes are on the crystal's structure and ground state.", "In our tests on oxides of divalent Mn or Ni, the gap in r²SCAN with a U was mostly too narrow, by up to 1.8 eV.", "r²SCAN+U can choose the wrong magnetic order, or give one to a crystal that really has none."], "caution": "The crystal's structure or ground state is in some doubt; see the notes after the results.", "structure": {"cell": {"a": 5.833, "b": 4.705, "c": 10.119, "beta": 91.07}, "sites": [["Ni", "2a", 0, 0, 0], ["Ni", "4e", 0.2575, 0.0133, 0.7261], ["P", "4e", 0.249, 0.578, 0.9052], ["O", "4e", 0.0341, 0.7345, 0.838], ["O", "4e", 0.2325, 0.2452, 0.3986], ["O", "4e", 0.2437, 0.6922, 0.0478], ["O", "4e", 0.4489, 0.7003, 0.8269]], "relaxed_in": "r²SCAN+U (U = 2.4 eV on Ni)", "starting_structure": "a measured one from the Crystallography Open Database"}, "ground_state": {"method": "r²SCAN+U", "program": "dft", "energy_above_hull_meV_per_atom": 0, "magnetic_order": "ferrimagnetic", "kind_of_order_is_decided_in_this_method": false}, "notes_on_the_results": {"notes": ["No barrier is given for Ni by vacancies, since two of the vacancy's supercells ended in different magnetic states, with net moments of 14.0 and 18.0 μB. The search ran in the learned potential PET-OMat, in a supercell of 104 atoms that repeats every 11.1 Å, with the crystal's lattice held. The vacancy is made by removing Ni²⁺, against a uniform background charge. The lattice is r²SCAN+U's, and HSE06's own could give another barrier. r²SCAN+U by the DFT code ran first, and put the saddle that seems to limit the path at 1.63 eV above one form of the vacancy, which needn't be the lowest in r²SCAN+U, with no correction for the cell's size. That isn't HSE06's value. As the potential relaxes it, without DFT, the vacancy is lowest at Ni1. It is 0.64 eV higher at Ni2. Energies are counted from the vacancy's lowest form, and the potential's values, with the same correction for the cell's size, are in brackets. Those values and all of the potential's other figures below come from structures that the potential relaxed and DFT didn't. The vacancy's hops calculated in HSE06 are one from Ni1 to Ni2, of 3.55 Å along ⟨121⟩, with its saddle at 1.41 eV (1.36); one from Ni1 to Ni2, of 3.63 Å, at 1.43 eV (1.59); one from Ni2 to Ni2, of 3.70 Å, at 1.54 eV (1.70). The potential's own energies, on structures that it relaxed and DFT didn't, give 1.59 eV. Taken as they stand, DFT's give a path along b at 1.43 eV, which includes −0.13 eV for the cell's size, from structures that the potential relaxed and DFT didn't. That figure fails a check, so it may be far off, and doesn't count as a value. For such a defect a potential can be much farther from DFT than for a simple ion in a salt. In the supercell the potential has 1.72 eV for the saddle that limits its own easiest path, and on the same structures, with no atom moved, a second potential, MACE-MPA-0, has 1.65 eV.", "The remaining notes are on the crystal's structure and ground state.", "The magnetic order is undecided, since the lowest states are too close to rank with confidence.", "The gap depends on the order: in r²SCAN+U and on the same k-points, another state, with opposed spins and no net moment, has a gap that is 0.06 eV wider."]}, "run_times": {"this_calculation": ["PBEsol+U single point (26 atoms, 12 k-points, spin-polarised): 10 s on 4 vCPUs (AMD EPYC 9R45).", "HSE06 single point, 13 runs (spin-polarised): from 39 s (26 atoms, 12 k-points) to 5.9 min (103 atoms, 1 k-point, charged cell) on 16 vCPUs (AMD EPYC), summing to 49 min.", "r²SCAN+U single point (26 atoms, 12 k-points, spin-polarised): 16 s on 4 vCPUs (AMD EPYC).", "r²SCAN+U single point, 9 runs (103 atoms, 1 k-point, spin-polarised, charged cell): 18 to 38 s each on 16 vCPUs (AMD EPYC), summing to 4.1 min.", "The learned potential PET-OMat, relaxations and nudged elastic bands for a vacancy's hops, then single points of the smaller cell in MACE-MPA-0 (103 atoms, at least 5 paths, minima and saddles relaxed again with 311 atoms): 9.9 min on 16 vCPUs (Intel Xeon).", "The learned potential PET-OMat, finite-difference Hessian to precondition DFT's steps, 4 runs (103 atoms): 1.9 to 2.0 min each on 4 vCPUs (AMD EPYC), summing to 7.8 min.", "Together these used 17 vCPU-hours."]}}